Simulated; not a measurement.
{"formula": "LuPt3", "space_group": "Pm-3m", "property": "relaxed structure and ground state", "method": {"name": "vdW-DF3-opt2", "program": "VASP 6.6.1", "in_general": "The crystal is relaxed with density functional theory in VASP, a plane-wave PAW code, using vdW-DF3-opt2, a nonlocal van der Waals functional, with spin. DFT starts from a learned potential's guess (PET-MAD or PET-OMat) where that lies near the starting structure, and from the starting structure too where the guess goes far. A few collinear magnetic orders are tried wherever a moment survives, and the relaxation keeps the starting symmetry unless such an order lowers it. All this is at 0 K, for perfectly ordered crystals, without zero-point energy, spin–orbit coupling or a Hubbard U. VASP gives the energies, forces and stresses, and our own optimiser moves the atoms and the cell, with the stress corrected for the finite cutoff."}, "structure": {"cell": {"a": 4.054}, "sites": [["Lu", "1a", 0, 0, 0], ["Pt", "3c", 0, 0.5, 0.5]], "relaxed_in": "vdW-DF3-opt2", "starting_structure": "a measured one from the Crystallography Open Database", "before_relaxation": {"space_group": "Pm-3m", "cell": {"a": 4.027}, "sites": [["Lu", "1a", 0, 0, 0], ["Pt", "3c", 0, 0.5, 0.5]]}}, "values": {"volume_Å3_per_atom": 16.66, "density_g_per_cm3": 18.95, "formation_energy_eV_per_atom": -1.055, "band_gap_eV": 0.0, "magnetic_order": "none"}, "measured": ["Measured at an unlisted temperature: a = 4.027 Å (Erdmann and Keller, Journal of Solid State Chemistry 7, 40, 1973; COD 1523563). The relaxed volume is 2.0% larger."], "notes_on_the_results": {"notes": ["Relaxed LuPt₃: space group Pm-3m, 4 atoms in the primitive cell, 16.66 Å³ per atom, 18.95 g/cm³", "Neighbours: Lu has 12 Pt at 2.87 Å [cuboctahedron]. Pt has 4 Lu at 2.87 Å and 8 Pt at 2.87 Å [cuboctahedron].", "Formation energy: −1.055 eV per atom, from hcp Lu (space group P6_3/mmc) and fcc Pt (space group Fm-3m).", "Magnetism: no moments. No lower state came from starting with parallel spins.", "Band gap (vdW-DF3-opt2): none, so it is a metal. The density of states at the Fermi level, averaged over about 0.1 eV, is 0.77 per eV per atom."]}, "run_times": {"this_calculation": ["VASP, vdW-DF3-opt2 single point, 3 runs (4 atoms, light settings): from 17 s (5×5×5 k-mesh, spin-polarised) to 40 s (500 k-points, spin-polarised) on 16 vCPUs, summing to 78 s.", "The learned potential PET-OMat, finite-difference Hessian to precondition DFT's relaxation, 2 runs (4 atoms): 10 to 11 s each on 4 vCPUs (AMD EPYC).", "VASP, vdW-DF3-opt2 relaxation, 2 runs (4 atoms): 44 s (250 k-points, 2 steps) and 1.7 min (13×13×13 k-mesh, 3 steps) on 16 vCPUs.", "VASP, vdW-DF3-opt2 single point with band energies (4 atoms, 686 k-points, bands at 78 k-points): 29 s on 16 vCPUs (AMD EPYC).", "Together these used 69 vCPU-minutes."]}}